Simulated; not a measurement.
{"material": "amorphous Sr₀.₈Al₀.₂O₀.₈N₀.₂ on 4H-SiC", "family": "amorphous insulators on GaN and silicon carbide", "design": {"channel": "4H-SiC", "host": "Sr", "guest": "Al", "share": 0.2, "nitrogen": 0.2}, "what": "one periodic stack of amorphous Sr₀.₈Al₀.₂O₀.₈N₀.₂ and 4H-SiC(0001), with two interfaces", "formula": "Al10Sr40C120H24N12O49Si120", "method": "Quenched from the melt with the learned potential PET-MAD, and partly relaxed in r²SCAN with the channel's inner planes held. The barriers use this stack's line-up, HSE06 edges for the channel, and dielectric-dependent PBE0 edges for the vibrating glass. The channel is two mirrored halves, whose backs are capped with hydrogen and face each other across a gap.", "check_against_measurements": {"summary": "Barriers for holes were compared with 18 photoemission values from three groups, mostly of simple oxides on GaN. A change of insulator within one group's values was 0.63 eV off, against 1.03 eV for predicting no change, but among the metal oxides alone it was hardly better than predicting no change. Barriers for electrons failed the same check (1.6 eV off, no better than no change), and oxynitrides, the interface's own dipole and the other properties are unchecked.", "properties": {"barrier for holes": {"bar": "missed, with an error in a change of 0.63 eV, where 0.5 was allowed and predicting no change gives 1.03", "least_change_taken_as_resolved": "0.65 eV"}}, "failed": {"barrier for electrons": "an error in a change of 1.63 eV, against a bar of 0.50 and 1.60 for predicting no change"}}, "known_limit": "Against 12 measured cases on GaN and SiC, ten of this method's conduction edges were within about 0.8 eV, as often high as low. MgO's was about 3 eV too low, and that of an oxide of Al and Ti 1.5 eV too high. So a change in the barrier for electrons between insulators was no better than predicting none.", "caveats": ["By our own rule, a cell is partly crystallised if its cations' strongest Bragg peak is over half a perfect crystal's. Glassy ones have 0.15 to 0.4 of it, and some lie between.", "The hybrid's gaps of these glasses can miss those of real films by about 2 eV either way. Silica's is 9.9 eV against a measured 8.9 (Afanas'ev and Stesmans, 2000), and MgO's barriers on GaN are 2.3 eV for holes and 0.1 for electrons, against a measured 1.2 and 2.8 (Supardan and colleagues, 2019)."], "quench_ps": 13.8, "partly_crystallised": false, "strongest_bragg_peak_of_the_cations": 0.186, "barriers_ev": {"electrons": -0.224, "holes": -0.288}, "r2scan_gap_at_one_k_point_ev": 0.016, "largest_force_left_ev_angstrom": 0.081, "structure_from_learned_potential": {"lattice_angstrom": [[9.228, 5.328, 0.0], [-9.228, 5.328, 0.0], [0.0, 0.0, 50.343]], "sites_fractional": [["Si", 0.9996, 0.5025, 0.5452], ["Si", 0.1622, 0.8341, 0.5463], ["Si", 0.9964, 0.0079, 0.5457], ["Si", 0.1649, 0.334, 0.5356], ["Si", 0.3293, 0.6661, 0.5461], ["Si", 0.3341, 0.1724, 0.5466], ["Si", 0.5101, 0.5025, 0.5467], ["Si", 0.671, 0.8324, 0.5443], ["Si", 0.4962, 0.0011, 0.5467], ["Si", 0.6656, 0.3326, 0.5435], ["Si", 0.8314, 0.6667, 0.5405], ["Si", 0.829, 0.1643, 0.544], ["C", 0.1651, 0.6686, 0.5325], ["C", 0.33, 0.002, 0.5334], ["C", 0.1656, 0.1663, 0.5318], ["C", 0.3365, 0.501, 0.5331], ["C", 0.4992, 0.8329, 0.5335], ["C", 0.4998, 0.3344, 0.5323], ["C", 0.6651, 0.6652, 0.5306], ["C", 0.8329, 0.0022, 0.5311], ["C", 0.6639, 0.1648, 0.5321], ["C", 0.8336, 0.4999, 0.5315], ["C", 0.9987, 0.8394, 0.5329], ["C", 0.9968, 0.3342, 0.5316], ["Si", 0.1669, 0.6679, 0.4949], ["Si", 0.333, 0.0002, 0.4954], ["Si", 0.1665, 0.1654, 0.4938], ["Si", 0.3352, 0.5012, 0.4942], ["Si", 0.4995, 0.8337, 0.4953], ["Si", 0.5003, 0.3333, 0.4947], ["Si", 0.6661, 0.666, 0.4937], ["Si", 0.833, 0.0, 0.4942], ["Si", 0.6653, 0.1657, 0.4945], ["Si", 0.833, 0.4999, 0.4939], ["Si", 0.9998, 0.8346, 0.4946], ["Si", 0.9988, 0.3335, 0.4935], ["C", 0.1667, 0.5, 0.4819], ["C", 0.3333, 0.8333, 0.4819], ["C", 0.1667, 1.0, 0.4819], ["C", 0.3333, 0.3333, 0.4819], ["C", 0.5, 0.6667, 0.4819], ["C", 0.5, 0.1667, 0.4819], ["C", 0.6667, 0.5, 0.4819], ["C", 0.8333, 0.8333, 0.4819], ["C", 0.6667, 1.0, 0.4819], ["C", 0.8333, 0.3333, 0.4819], ["C", 0.0, 0.6667, 0.4819], ["C", 0.0, 0.1667, 0.4819], ["Si", 0.1667, 0.5, 0.4443], ["Si", 0.3333, 0.8333, 0.4443], ["Si", 0.1667, 1.0, 0.4443], ["Si", 0.3333, 0.3333, 0.4443], ["Si", 0.5, 0.6667, 0.4443], ["Si", 0.5, 0.1667, 0.4443], ["Si", 0.6667, 0.5, 0.4443], ["Si", 0.8333, 0.8333, 0.4443], ["Si", 0.6667, 1.0, 0.4443], ["Si", 0.8333, 0.3333, 0.4443], ["Si", 0.0, 0.6667, 0.4443], ["Si", 0.0, 0.1667, 0.4443], ["C", 0.1667, 0.6667, 0.4318], ["C", 0.3333, 0.0, 0.4318], ["C", 0.1667, 0.1667, 0.4318], ["C", 0.3333, 0.5, 0.4318], ["C", 0.5, 0.8333, 0.4318], ["C", 0.5, 0.3333, 0.4318], ["C", 0.6667, 0.6667, 0.4318], ["C", 0.8333, 0.0, 0.4318], ["C", 0.6667, 0.1667, 0.4318], ["C", 0.8333, 0.5, 0.4318], ["C", 0.0, 0.8333, 0.4318], ["C", 0.0, 0.3333, 0.4318], ["Si", 0.1667, 0.6667, 0.3943], ["Si", 0.3333, 0.0, 0.3943], ["Si", 0.1667, 0.1667, 0.3943], ["Si", 0.3333, 0.5, 0.3943], ["Si", 0.5, 0.8333, 0.3943], ["Si", 0.5, 0.3333, 0.3943], ["Si", 0.6667, 0.6667, 0.3943], ["Si", 0.8333, 0.0, 0.3943], ["Si", 0.6667, 0.1667, 0.3943], ["Si", 0.8333, 0.5, 0.3943], ["Si", 0.0, 0.8333, 0.3943], ["Si", 0.0, 0.3333, 0.3943], ["C", 1.0, 0.5, 0.3819], ["C", 0.1667, 0.8333, 0.3819], ["C", 0.0, 0.0, 0.3819], ["C", 0.1667, 0.3333, 0.3819], ["C", 0.3333, 0.6667, 0.3819], ["C", 0.3333, 0.1667, 0.3819], ["C", 0.5, 0.5, 0.3819], ["C", 0.6667, 0.8333, 0.3819], ["C", 0.5, 1.0, 0.3819], ["C", 0.6667, 0.3333, 0.3819], ["C", 0.8333, 0.6667, 0.3819], ["C", 0.8333, 0.1667, 0.3819], ["Si", 1.0, 0.5, 0.3443], ["Si", 0.1667, 0.8333, 0.3443], ["Si", 0.0, 0.0, 0.3443], ["Si", 0.1667, 0.3333, 0.3443], ["Si", 0.3333, 0.6667, 0.3443], ["Si", 0.3333, 0.1667, 0.3443], ["Si", 0.5, 0.5, 0.3443], ["Si", 0.6667, 0.8333, 0.3443], ["Si", 0.5, 1.0, 0.3443], ["Si", 0.6667, 0.3333, 0.3443], ["Si", 0.8333, 0.6667, 0.3443], ["Si", 0.8333, 0.1667, 0.3443], ["C", 0.1667, 0.6667, 0.3318], ["C", 0.3333, 0.0, 0.3318], ["C", 0.1667, 0.1667, 0.3318], ["C", 0.3333, 0.5, 0.3318], ["C", 0.5, 0.8333, 0.3318], ["C", 0.5, 0.3333, 0.3318], ["C", 0.6667, 0.6667, 0.3318], ["C", 0.8333, 0.0, 0.3318], ["C", 0.6667, 0.1667, 0.3318], ["C", 0.8333, 0.5, 0.3318], ["C", 0.0, 0.8333, 0.3318], ["C", 0.0, 0.3333, 0.3318], ["H", 0.1667, 0.6667, 0.3105], ["H", 0.3333, 0.0, 0.3105], ["H", 0.1667, 0.1667, 0.3105], ["H", 0.3333, 0.5, 0.3105], ["H", 0.5, 0.8333, 0.3105], ["H", 0.5, 0.3333, 0.3105], ["H", 0.6667, 0.6667, 0.3105], ["H", 0.8333, 0.0, 0.3105], ["H", 0.6667, 0.1667, 0.3105], ["H", 0.8333, 0.5, 0.3105], ["H", 0.0, 0.8333, 0.3105], ["H", 0.0, 0.3333, 0.3105], ["Si", 0.9953, 0.4997, 0.9985], ["Si", 0.1678, 0.8385, 0.9983], ["Si", 0.0005, 0.0041, 0.0041], ["Si", 0.1683, 0.3375, 0.999], ["Si", 0.3296, 0.6696, 0.9988], ["Si", 0.3322, 0.1665, 0.997], ["Si", 0.5007, 0.5026, 0.9972], ["Si", 0.6664, 0.8401, 0.9993], ["Si", 0.4981, 0.0018, 0.0008], ["Si", 0.6645, 0.3341, 0.0034], ["Si", 0.8343, 0.6737, 0.9972], ["Si", 0.8337, 0.171, 0.0021], ["C", 0.1623, 0.6682, 0.0117], ["C", 0.3328, 0.0032, 0.012], ["C", 0.1694, 0.1704, 0.0122], ["C", 0.3352, 0.5036, 0.0115], ["C", 0.4993, 0.8355, 0.0126], ["C", 0.4959, 0.3343, 0.0116], ["C", 0.6669, 0.6713, 0.0106], ["C", 0.8324, 0.0026, 0.0133], ["C", 0.6657, 0.168, 0.0138], ["C", 0.832, 0.5052, 0.012], ["C", 0.9998, 0.8352, 0.0122], ["C", 0.0008, 0.3368, 0.0125], ["Si", 0.1659, 0.6669, 0.0493], ["Si", 0.3329, 0.0004, 0.0496], ["Si", 0.1678, 0.1675, 0.05], ["Si", 0.334, 0.501, 0.0492], ["Si", 0.4995, 0.8329, 0.0499], ["Si", 0.4988, 0.3334, 0.0496], ["Si", 0.6663, 0.6672, 0.049], ["Si", 0.833, 0.9999, 0.0508], ["Si", 0.6663, 0.167, 0.0509], ["Si", 0.8333, 0.5014, 0.0498], ["Si", 0.9999, 0.8329, 0.05], ["Si", 0.0009, 0.3348, 0.0499], ["C", 0.1667, 0.5, 0.0624], ["C", 0.3333, 0.8333, 0.0624], ["C", 0.1667, 1.0, 0.0624], ["C", 0.3333, 0.3333, 0.0624], ["C", 0.5, 0.6667, 0.0624], ["C", 0.5, 0.1667, 0.0624], ["C", 0.6667, 0.5, 0.0624], ["C", 0.8333, 0.8333, 0.0624], ["C", 0.6667, 1.0, 0.0624], ["C", 0.8333, 0.3333, 0.0624], ["C", 0.0, 0.6667, 0.0624], ["C", 0.0, 0.1667, 0.0624], ["Si", 0.1667, 0.5, 0.1], ["Si", 0.3333, 0.8333, 0.1], ["Si", 0.1667, 1.0, 0.1], ["Si", 0.3333, 0.3333, 0.1], ["Si", 0.5, 0.6667, 0.1], ["Si", 0.5, 0.1667, 0.1], ["Si", 0.6667, 0.5, 0.1], ["Si", 0.8333, 0.8333, 0.1], ["Si", 0.6667, 1.0, 0.1], ["Si", 0.8333, 0.3333, 0.1], ["Si", 0.0, 0.6667, 0.1], ["Si", 0.0, 0.1667, 0.1], ["C", 0.1667, 0.6667, 0.1126], ["C", 0.3333, 0.0, 0.1126], ["C", 0.1667, 0.1667, 0.1126], ["C", 0.3333, 0.5, 0.1126], ["C", 0.5, 0.8333, 0.1126], ["C", 0.5, 0.3333, 0.1126], ["C", 0.6667, 0.6667, 0.1126], ["C", 0.8333, 0.0, 0.1126], ["C", 0.6667, 0.1667, 0.1126], ["C", 0.8333, 0.5, 0.1126], ["C", 0.0, 0.8333, 0.1126], ["C", 0.0, 0.3333, 0.1126], ["Si", 0.1667, 0.6667, 0.1501], ["Si", 0.3333, 0.0, 0.1501], ["Si", 0.1667, 0.1667, 0.1501], ["Si", 0.3333, 0.5, 0.1501], ["Si", 0.5, 0.8333, 0.1501], ["Si", 0.5, 0.3333, 0.1501], ["Si", 0.6667, 0.6667, 0.1501], ["Si", 0.8333, 0.0, 0.1501], ["Si", 0.6667, 0.1667, 0.1501], ["Si", 0.8333, 0.5, 0.1501], ["Si", 0.0, 0.8333, 0.1501], ["Si", 0.0, 0.3333, 0.1501], ["C", 1.0, 0.5, 0.1624], ["C", 0.1667, 0.8333, 0.1624], ["C", 0.0, 0.0, 0.1624], ["C", 0.1667, 0.3333, 0.1624], ["C", 0.3333, 0.6667, 0.1624], ["C", 0.3333, 0.1667, 0.1624], ["C", 0.5, 0.5, 0.1624], ["C", 0.6667, 0.8333, 0.1624], ["C", 0.5, 1.0, 0.1624], ["C", 0.6667, 0.3333, 0.1624], ["C", 0.8333, 0.6667, 0.1624], ["C", 0.8333, 0.1667, 0.1624], ["Si", 1.0, 0.5, 0.2001], ["Si", 0.1667, 0.8333, 0.2001], ["Si", 0.0, 0.0, 0.2001], ["Si", 0.1667, 0.3333, 0.2001], ["Si", 0.3333, 0.6667, 0.2001], ["Si", 0.3333, 0.1667, 0.2001], ["Si", 0.5, 0.5, 0.2001], ["Si", 0.6667, 0.8333, 0.2001], ["Si", 0.5, 1.0, 0.2001], ["Si", 0.6667, 0.3333, 0.2001], ["Si", 0.8333, 0.6667, 0.2001], ["Si", 0.8333, 0.1667, 0.2001], ["C", 0.1667, 0.6667, 0.2126], ["C", 0.3333, 0.0, 0.2126], ["C", 0.1667, 0.1667, 0.2126], ["C", 0.3333, 0.5, 0.2126], ["C", 0.5, 0.8333, 0.2126], ["C", 0.5, 0.3333, 0.2126], ["C", 0.6667, 0.6667, 0.2126], ["C", 0.8333, 0.0, 0.2126], ["C", 0.6667, 0.1667, 0.2126], ["C", 0.8333, 0.5, 0.2126], ["C", 0.0, 0.8333, 0.2126], ["C", 0.0, 0.3333, 0.2126], ["H", 0.1667, 0.6667, 0.2338], ["H", 0.3333, 0.0, 0.2338], ["H", 0.1667, 0.1667, 0.2338], ["H", 0.3333, 0.5, 0.2338], ["H", 0.5, 0.8333, 0.2338], ["H", 0.5, 0.3333, 0.2338], ["H", 0.6667, 0.6667, 0.2338], ["H", 0.8333, 0.0, 0.2338], ["H", 0.6667, 0.1667, 0.2338], ["H", 0.8333, 0.5, 0.2338], ["H", 0.0, 0.8333, 0.2338], ["H", 0.0, 0.3333, 0.2338], ["O", 0.3304, 0.1661, 0.9648], ["N", 0.7067, 0.98, 0.7908], ["O", 0.5691, 0.6685, 0.8932], ["Al", 0.0264, 0.6926, 0.7238], ["Sr", 0.2765, 0.4021, 0.596], ["Sr", 0.0612, 0.9891, 0.7148], ["O", 0.069, 0.873, 0.6376], ["N", 0.0966, 0.4996, 0.7008], ["Al", 0.9539, 0.8437, 0.8344], ["Al", 0.6882, 0.1337, 0.7784], ["Sr", 0.138, 0.656, 0.6113], ["O", 0.0607, 0.4572, 0.835], ["O", 0.3253, 0.6784, 0.9672], ["O", 0.869, 0.8294, 0.8014], ["O", 0.3918, 0.5454, 0.6351], ["O", 0.3345, 0.4175, 0.8702], ["O", 0.3493, 0.6577, 0.7874], ["O", 0.525, 0.5106, 0.5785], ["O", 0.706, 0.1593, 0.7428], ["Sr", 0.6181, 0.866, 0.6636], ["Sr", 0.8967, 0.1667, 0.8282], ["O", 0.504, 0.0865, 0.784], ["N", 0.9804, 0.7256, 0.6908], ["Al", 0.3871, 0.6041, 0.8812], ["Al", 0.8627, 0.9667, 0.7835], ["Al", 0.9168, 0.1125, 0.601], ["O", 0.4906, 0.0032, 0.5787], ["Sr", 0.1425, 0.7317, 0.8641], ["O", 0.2969, 0.1764, 0.7575], ["O", 0.8173, 0.1585, 0.9701], ["N", 0.1591, 0.9201, 0.8286], ["Sr", 0.763, 0.4147, 0.749], ["Sr", 0.596, 0.6511, 0.7859], ["Sr", 0.9812, 0.29, 0.9375], ["Sr", 0.7269, 0.6675, 0.7051], ["O", 0.8328, 0.1651, 0.5761], ["N", 0.0219, 0.5113, 0.7218], ["Sr", 0.6686, 0.9193, 0.7328], ["Sr", 0.3151, 0.4844, 0.8263], ["Sr", 0.0591, 0.3694, 0.88], ["Al", 0.7045, 0.2302, 0.8957], ["Sr", 0.3165, 0.65, 0.7373], ["O", 0.6743, 0.8704, 0.9667], ["O", 0.9917, 0.4933, 0.5768], ["O", 0.6257, 0.4001, 0.7097], ["Sr", 0.3007, 0.0086, 0.6092], ["N", 0.2516, 0.5794, 0.9054], ["Sr", 0.1871, 0.4087, 0.6624], ["Sr", 0.0889, 0.8678, 0.778], ["N", 0.8745, 0.5451, 0.6366], ["O", 0.9211, 0.9734, 0.8522], ["Sr", 0.4374, 0.0617, 0.7362], ["O", 0.1534, 0.2573, 0.8013], ["O", 0.195, 0.8435, 0.7338], ["O", 0.8687, 0.3896, 0.9086], ["O", 0.5662, 0.2846, 0.9052], ["Sr", 0.9762, 0.036, 0.6558], ["Sr", 0.4011, 0.0429, 0.9293], ["O", 0.9743, 0.4836, 0.9666], ["Sr", 0.8132, 0.4248, 0.8321], ["O", 0.7834, 0.9858, 0.623], ["O", 0.4126, 0.7218, 0.8532], ["N", 0.6609, 0.0618, 0.9178], ["Sr", 0.4421, 0.8726, 0.8138], ["Sr", 0.0245, 0.931, 0.9402], ["Sr", 0.5969, 0.5213, 0.6309], ["O", 0.3257, 0.192, 0.5781], ["N", 0.7437, 0.1983, 0.861], ["O", 0.4624, 0.8691, 0.7064], ["Sr", 0.6859, 0.93, 0.877], ["Sr", 0.5231, 0.8255, 0.6036], ["Sr", 0.1406, 0.667, 0.9363], ["O", 0.9973, 0.0311, 0.5782], ["O", 0.17, 0.8553, 0.9665], ["O", 0.8999, 0.6753, 0.7483], ["Sr", 0.8259, 0.3341, 0.608], ["O", 0.1677, 0.3309, 0.9674], ["O", 0.5081, 0.4995, 0.9649], ["O", 0.1844, 0.3692, 0.7496], ["O", 0.8205, 0.3093, 0.7903], ["O", 0.8296, 0.9821, 0.6973], ["O", 0.1655, 0.8937, 0.9047], ["O", 0.1683, 0.2163, 0.6923], ["O", 0.3155, 0.6458, 0.578], ["Sr", 0.3179, 0.3313, 0.9323], ["O", 0.1422, 0.8274, 0.5783], ["O", 0.8789, 0.6671, 0.8492], ["N", 0.0411, 0.2636, 0.6226], ["O", 0.542, 0.6398, 0.738], ["Al", 0.9222, 0.7186, 0.6553], ["Sr", 0.2531, 0.8052, 0.6778], ["Sr", 0.3851, 0.3709, 0.722], ["Sr", 0.6004, 0.4933, 0.8688], ["Al", 0.155, 0.2127, 0.7674], ["Sr", 0.0895, 0.4581, 0.7859], ["O", 0.8446, 0.6837, 0.965], ["Sr", 0.9728, 0.2403, 0.7212], ["Sr", 0.8403, 0.4355, 0.681], ["O", 0.5334, 0.449, 0.8174], ["O", 0.0859, 0.1587, 0.9131], ["Sr", 0.8788, 0.7959, 0.6007], ["O", 0.367, 0.8516, 0.6364], ["O", 0.6974, 0.8257, 0.5752], ["O", 0.5139, 0.0114, 0.9686], ["Al", 0.6678, 0.0254, 0.9522], ["Sr", 0.4984, 0.6863, 0.9377], ["N", 0.755, 0.7331, 0.6543], ["Sr", 0.3756, 0.1926, 0.8065], ["Sr", 0.1575, 0.0761, 0.8746], ["N", 0.9847, 0.0491, 0.7568], ["Sr", 0.7366, 0.4444, 0.9432]]}, "structure_after_r2scan": {"lattice_angstrom": [[9.228, 5.328, 0.0], [-9.228, 5.328, 0.0], [0.0, 0.0, 50.343]], "sites_fractional": [["Si", 0.0009, 0.5007, 0.5453], ["Si", 0.1641, 0.8311, 0.5462], ["Si", 0.9962, 0.0035, 0.5456], ["Si", 0.1647, 0.3318, 0.536], ["Si", 0.3298, 0.6638, 0.5462], ["Si", 0.3353, 0.1714, 0.5467], ["Si", 0.5101, 0.4981, 0.5465], ["Si", 0.6706, 0.8309, 0.5441], ["Si", 0.4986, 0.9998, 0.5469], ["Si", 0.6646, 0.3289, 0.5477], ["Si", 0.8329, 0.6653, 0.536], ["Si", 0.8294, 0.1595, 0.5444], ["C", 0.1661, 0.6663, 0.5324], ["C", 0.3309, 0.0002, 0.5336], ["C", 0.1653, 0.1645, 0.532], ["C", 0.3365, 0.4988, 0.5332], ["C", 0.4992, 0.8307, 0.5335], ["C", 0.5003, 0.3317, 0.5323], ["C", 0.6651, 0.6634, 0.5304], ["C", 0.8333, 0.9989, 0.531], ["C", 0.6656, 0.163, 0.5325], ["C", 0.8332, 0.4984, 0.5323], ["C", 0.0003, 0.837, 0.5327], ["C", 0.9968, 0.3318, 0.5317], ["Si", 0.1672, 0.6675, 0.495], ["Si", 0.334, 0.0004, 0.4957], ["Si", 0.1665, 0.1655, 0.4939], ["Si", 0.335, 0.5003, 0.4943], ["Si", 0.4997, 0.8339, 0.4955], ["Si", 0.5006, 0.3323, 0.4953], ["Si", 0.6655, 0.6654, 0.4934], ["Si", 0.8327, 0.9999, 0.4943], ["Si", 0.6652, 0.1653, 0.4953], ["Si", 0.8323, 0.499, 0.4942], ["Si", 0.0004, 0.8346, 0.4941], ["Si", 0.9986, 0.333, 0.4937], ["C", 0.1667, 0.5, 0.4819], ["C", 0.3333, 0.8333, 0.4819], ["C", 0.1667, 1.0, 0.4819], ["C", 0.3333, 0.3333, 0.4819], ["C", 0.5, 0.6667, 0.4819], ["C", 0.5, 0.1667, 0.4819], ["C", 0.6667, 0.5, 0.4819], ["C", 0.8333, 0.8333, 0.4819], ["C", 0.6667, 1.0, 0.4819], ["C", 0.8333, 0.3333, 0.4819], ["C", 0.0, 0.6667, 0.4819], ["C", 0.0, 0.1667, 0.4819], ["Si", 0.1667, 0.5, 0.4443], ["Si", 0.3333, 0.8333, 0.4443], ["Si", 0.1667, 1.0, 0.4443], ["Si", 0.3333, 0.3333, 0.4443], ["Si", 0.5, 0.6667, 0.4443], ["Si", 0.5, 0.1667, 0.4443], ["Si", 0.6667, 0.5, 0.4443], ["Si", 0.8333, 0.8333, 0.4443], ["Si", 0.6667, 1.0, 0.4443], ["Si", 0.8333, 0.3333, 0.4443], ["Si", 0.0, 0.6667, 0.4443], ["Si", 0.0, 0.1667, 0.4443], ["C", 0.1667, 0.6667, 0.4318], ["C", 0.3333, 0.0, 0.4318], ["C", 0.1667, 0.1667, 0.4318], ["C", 0.3333, 0.5, 0.4318], ["C", 0.5, 0.8333, 0.4318], ["C", 0.5, 0.3333, 0.4318], ["C", 0.6667, 0.6667, 0.4318], ["C", 0.8333, 0.0, 0.4318], ["C", 0.6667, 0.1667, 0.4318], ["C", 0.8333, 0.5, 0.4318], ["C", 0.0, 0.8333, 0.4318], ["C", 0.0, 0.3333, 0.4318], ["Si", 0.1667, 0.6667, 0.3943], ["Si", 0.3333, 0.0, 0.3943], ["Si", 0.1667, 0.1667, 0.3943], ["Si", 0.3333, 0.5, 0.3943], ["Si", 0.5, 0.8333, 0.3943], ["Si", 0.5, 0.3333, 0.3943], ["Si", 0.6667, 0.6667, 0.3943], ["Si", 0.8333, 0.0, 0.3943], ["Si", 0.6667, 0.1667, 0.3943], ["Si", 0.8333, 0.5, 0.3943], ["Si", 0.0, 0.8333, 0.3943], ["Si", 0.0, 0.3333, 0.3943], ["C", 1.0, 0.5, 0.3819], ["C", 0.1667, 0.8333, 0.3819], ["C", 0.0, 0.0, 0.3819], ["C", 0.1667, 0.3333, 0.3819], ["C", 0.3333, 0.6667, 0.3819], ["C", 0.3333, 0.1667, 0.3819], ["C", 0.5, 0.5, 0.3819], ["C", 0.6667, 0.8333, 0.3819], ["C", 0.5, 1.0, 0.3819], ["C", 0.6667, 0.3333, 0.3819], ["C", 0.8333, 0.6667, 0.3819], ["C", 0.8333, 0.1667, 0.3819], ["Si", 1.0, 0.5, 0.3443], ["Si", 0.1667, 0.8333, 0.3443], ["Si", 0.0, 0.0, 0.3443], ["Si", 0.1667, 0.3333, 0.3443], ["Si", 0.3333, 0.6667, 0.3443], ["Si", 0.3333, 0.1667, 0.3443], ["Si", 0.5, 0.5, 0.3443], ["Si", 0.6667, 0.8333, 0.3443], ["Si", 0.5, 1.0, 0.3443], ["Si", 0.6667, 0.3333, 0.3443], ["Si", 0.8333, 0.6667, 0.3443], ["Si", 0.8333, 0.1667, 0.3443], ["C", 0.1667, 0.6667, 0.3318], ["C", 0.3333, 0.0, 0.3318], ["C", 0.1667, 0.1667, 0.3318], ["C", 0.3333, 0.5, 0.3318], ["C", 0.5, 0.8333, 0.3318], ["C", 0.5, 0.3333, 0.3318], ["C", 0.6667, 0.6667, 0.3318], ["C", 0.8333, 0.0, 0.3318], ["C", 0.6667, 0.1667, 0.3318], ["C", 0.8333, 0.5, 0.3318], ["C", 0.0, 0.8333, 0.3318], ["C", 0.0, 0.3333, 0.3318], ["H", 0.1667, 0.6667, 0.3105], ["H", 0.3333, 0.0, 0.3105], ["H", 0.1667, 0.1667, 0.3105], ["H", 0.3333, 0.5, 0.3105], ["H", 0.5, 0.8333, 0.3105], ["H", 0.5, 0.3333, 0.3105], ["H", 0.6667, 0.6667, 0.3105], ["H", 0.8333, 0.0, 0.3105], ["H", 0.6667, 0.1667, 0.3105], ["H", 0.8333, 0.5, 0.3105], ["H", 0.0, 0.8333, 0.3105], ["H", 0.0, 0.3333, 0.3105], ["Si", 0.9969, 0.4978, 0.9984], ["Si", 0.1711, 0.8358, 0.9982], ["Si", 0.0017, 0.0022, 0.008], ["Si", 0.1698, 0.3361, 0.9992], ["Si", 0.3323, 0.6677, 0.999], ["Si", 0.3346, 0.1638, 0.9971], ["Si", 0.5007, 0.4991, 0.9974], ["Si", 0.6664, 0.8353, 0.9998], ["Si", 0.5006, 0.9997, 0.0009], ["Si", 0.6655, 0.3324, 0.0031], ["Si", 0.8333, 0.6696, 0.9971], ["Si", 0.8346, 0.1697, 0.0018], ["C", 0.164, 0.6662, 0.0115], ["C", 0.3346, 0.0008, 0.012], ["C", 0.1704, 0.1682, 0.0121], ["C", 0.3359, 0.5015, 0.0117], ["C", 0.5006, 0.8336, 0.0128], ["C", 0.4963, 0.3319, 0.0117], ["C", 0.6674, 0.668, 0.0109], ["C", 0.8334, 0.0009, 0.0133], ["C", 0.6672, 0.1661, 0.0138], ["C", 0.8342, 0.5041, 0.0119], ["C", 0.001, 0.8336, 0.0116], ["C", 0.0019, 0.3348, 0.0124], ["Si", 0.1664, 0.6664, 0.0491], ["Si", 0.3337, 1.0, 0.0495], ["Si", 0.1685, 0.1676, 0.0504], ["Si", 0.3341, 0.5008, 0.0492], ["Si", 0.4993, 0.8323, 0.0498], ["Si", 0.4992, 0.3328, 0.0495], ["Si", 0.6659, 0.6661, 0.049], ["Si", 0.8326, 0.9998, 0.0511], ["Si", 0.6665, 0.1672, 0.0507], ["Si", 0.833, 0.5007, 0.0496], ["Si", 0.9999, 0.8322, 0.0502], ["Si", 0.001, 0.3347, 0.0497], ["C", 0.1667, 0.5, 0.0624], ["C", 0.3333, 0.8333, 0.0624], ["C", 0.1667, 1.0, 0.0624], ["C", 0.3333, 0.3333, 0.0624], ["C", 0.5, 0.6667, 0.0624], ["C", 0.5, 0.1667, 0.0624], ["C", 0.6667, 0.5, 0.0624], ["C", 0.8333, 0.8333, 0.0624], ["C", 0.6667, 1.0, 0.0624], ["C", 0.8333, 0.3333, 0.0624], ["C", 0.0, 0.6667, 0.0624], ["C", 0.0, 0.1667, 0.0624], ["Si", 0.1667, 0.5, 0.1], ["Si", 0.3333, 0.8333, 0.1], ["Si", 0.1667, 1.0, 0.1], ["Si", 0.3333, 0.3333, 0.1], ["Si", 0.5, 0.6667, 0.1], ["Si", 0.5, 0.1667, 0.1], ["Si", 0.6667, 0.5, 0.1], ["Si", 0.8333, 0.8333, 0.1], ["Si", 0.6667, 1.0, 0.1], ["Si", 0.8333, 0.3333, 0.1], ["Si", 0.0, 0.6667, 0.1], ["Si", 0.0, 0.1667, 0.1], ["C", 0.1667, 0.6667, 0.1126], ["C", 0.3333, 0.0, 0.1126], ["C", 0.1667, 0.1667, 0.1126], ["C", 0.3333, 0.5, 0.1126], ["C", 0.5, 0.8333, 0.1126], ["C", 0.5, 0.3333, 0.1126], ["C", 0.6667, 0.6667, 0.1126], ["C", 0.8333, 0.0, 0.1126], ["C", 0.6667, 0.1667, 0.1126], ["C", 0.8333, 0.5, 0.1126], ["C", 0.0, 0.8333, 0.1126], ["C", 0.0, 0.3333, 0.1126], ["Si", 0.1667, 0.6667, 0.1501], ["Si", 0.3333, 0.0, 0.1501], ["Si", 0.1667, 0.1667, 0.1501], ["Si", 0.3333, 0.5, 0.1501], ["Si", 0.5, 0.8333, 0.1501], ["Si", 0.5, 0.3333, 0.1501], ["Si", 0.6667, 0.6667, 0.1501], ["Si", 0.8333, 0.0, 0.1501], ["Si", 0.6667, 0.1667, 0.1501], ["Si", 0.8333, 0.5, 0.1501], ["Si", 0.0, 0.8333, 0.1501], ["Si", 0.0, 0.3333, 0.1501], ["C", 1.0, 0.5, 0.1624], ["C", 0.1667, 0.8333, 0.1624], ["C", 0.0, 0.0, 0.1624], ["C", 0.1667, 0.3333, 0.1624], ["C", 0.3333, 0.6667, 0.1624], ["C", 0.3333, 0.1667, 0.1624], ["C", 0.5, 0.5, 0.1624], ["C", 0.6667, 0.8333, 0.1624], ["C", 0.5, 1.0, 0.1624], ["C", 0.6667, 0.3333, 0.1624], ["C", 0.8333, 0.6667, 0.1624], ["C", 0.8333, 0.1667, 0.1624], ["Si", 1.0, 0.5, 0.2001], ["Si", 0.1667, 0.8333, 0.2001], ["Si", 0.0, 0.0, 0.2001], ["Si", 0.1667, 0.3333, 0.2001], ["Si", 0.3333, 0.6667, 0.2001], ["Si", 0.3333, 0.1667, 0.2001], ["Si", 0.5, 0.5, 0.2001], ["Si", 0.6667, 0.8333, 0.2001], ["Si", 0.5, 1.0, 0.2001], ["Si", 0.6667, 0.3333, 0.2001], ["Si", 0.8333, 0.6667, 0.2001], ["Si", 0.8333, 0.1667, 0.2001], ["C", 0.1667, 0.6667, 0.2126], ["C", 0.3333, 0.0, 0.2126], ["C", 0.1667, 0.1667, 0.2126], ["C", 0.3333, 0.5, 0.2126], ["C", 0.5, 0.8333, 0.2126], ["C", 0.5, 0.3333, 0.2126], ["C", 0.6667, 0.6667, 0.2126], ["C", 0.8333, 0.0, 0.2126], ["C", 0.6667, 0.1667, 0.2126], ["C", 0.8333, 0.5, 0.2126], ["C", 0.0, 0.8333, 0.2126], ["C", 0.0, 0.3333, 0.2126], ["H", 0.1667, 0.6667, 0.2338], ["H", 0.3333, 0.0, 0.2338], ["H", 0.1667, 0.1667, 0.2338], ["H", 0.3333, 0.5, 0.2338], ["H", 0.5, 0.8333, 0.2338], ["H", 0.5, 0.3333, 0.2338], ["H", 0.6667, 0.6667, 0.2338], ["H", 0.8333, 0.0, 0.2338], ["H", 0.6667, 0.1667, 0.2338], ["H", 0.8333, 0.5, 0.2338], ["H", 0.0, 0.8333, 0.2338], ["H", 0.0, 0.3333, 0.2338], ["O", 0.3312, 0.1591, 0.965], ["N", 0.7088, 0.9337, 0.7918], ["O", 0.5698, 0.6343, 0.8946], ["Al", 0.0302, 0.6482, 0.7232], ["Sr", 0.2784, 0.3997, 0.5962], ["Sr", 0.0633, 0.9451, 0.715], ["O", 0.0592, 0.8382, 0.6364], ["N", 0.0998, 0.4563, 0.7008], ["Al", 0.9545, 0.8027, 0.8352], ["Al", 0.6927, 0.0882, 0.7789], ["Sr", 0.1292, 0.6484, 0.6116], ["O", 0.065, 0.4145, 0.8345], ["O", 0.3327, 0.6762, 0.9673], ["O", 0.8675, 0.7776, 0.8023], ["O", 0.4002, 0.5324, 0.6362], ["O", 0.3358, 0.3829, 0.8717], ["O", 0.3544, 0.6096, 0.7875], ["O", 0.5299, 0.5096, 0.5783], ["O", 0.7122, 0.1125, 0.7435], ["Sr", 0.6252, 0.8263, 0.6643], ["Sr", 0.9029, 0.1296, 0.8283], ["O", 0.5087, 0.0417, 0.7842], ["N", 0.9854, 0.6851, 0.6901], ["Al", 0.3876, 0.5687, 0.8823], ["Al", 0.8636, 0.9177, 0.7849], ["Al", 0.9233, 0.0987, 0.6015], ["O", 0.4933, 0.0009, 0.579], ["Sr", 0.1493, 0.7044, 0.8642], ["O", 0.2991, 0.1289, 0.7584], ["O", 0.8191, 0.1542, 0.9697], ["N", 0.1595, 0.8849, 0.8294], ["Sr", 0.7711, 0.3688, 0.7489], ["Sr", 0.5969, 0.5998, 0.7858], ["Sr", 0.9908, 0.2829, 0.9378], ["Sr", 0.729, 0.6171, 0.706], ["O", 0.8406, 0.1548, 0.5765], ["N", 0.0216, 0.4659, 0.7223], ["Sr", 0.6759, 0.8748, 0.7333], ["Sr", 0.3181, 0.4414, 0.827], ["Sr", 0.0562, 0.3379, 0.88], ["Al", 0.7086, 0.2042, 0.8962], ["Sr", 0.3185, 0.6055, 0.7368], ["O", 0.6786, 0.8642, 0.9674], ["O", 0.9918, 0.4866, 0.5769], ["O", 0.6297, 0.3513, 0.7105], ["Sr", 0.2993, 0.0011, 0.6087], ["N", 0.2533, 0.546, 0.907], ["Sr", 0.1972, 0.3772, 0.6631], ["Sr", 0.0899, 0.8228, 0.7777], ["N", 0.8712, 0.5117, 0.6363], ["O", 0.9191, 0.9318, 0.8526], ["Sr", 0.4442, 0.0179, 0.7365], ["O", 0.1585, 0.2151, 0.8017], ["O", 0.1994, 0.7989, 0.7332], ["O", 0.8701, 0.3672, 0.9089], ["O", 0.5734, 0.2632, 0.9046], ["Sr", 0.9859, 0.0102, 0.6561], ["Sr", 0.4044, 0.0335, 0.9296], ["O", 0.9755, 0.479, 0.9665], ["Sr", 0.8168, 0.3863, 0.8322], ["O", 0.7932, 0.9595, 0.6227], ["O", 0.4142, 0.6837, 0.854], ["N", 0.6559, 0.0335, 0.9178], ["Sr", 0.4474, 0.826, 0.8132], ["Sr", 0.0282, 0.9148, 0.9393], ["Sr", 0.5942, 0.4895, 0.6298], ["O", 0.3249, 0.188, 0.5783], ["N", 0.757, 0.1699, 0.8623], ["O", 0.4699, 0.8262, 0.7067], ["Sr", 0.6854, 0.8995, 0.8773], ["Sr", 0.5227, 0.8214, 0.604], ["Sr", 0.1514, 0.6562, 0.9361], ["O", 0.9965, 0.0156, 0.5781], ["O", 0.1715, 0.8468, 0.9664], ["O", 0.9019, 0.6324, 0.7472], ["Sr", 0.806, 0.3168, 0.6043], ["O", 0.1724, 0.3247, 0.9676], ["O", 0.5092, 0.494, 0.9652], ["O", 0.186, 0.3195, 0.7497], ["O", 0.8239, 0.2628, 0.7911], ["O", 0.839, 0.9472, 0.6976], ["O", 0.1686, 0.8717, 0.9052], ["O", 0.1797, 0.1759, 0.6917], ["O", 0.3164, 0.6432, 0.5782], ["Sr", 0.321, 0.3244, 0.9313], ["O", 0.1394, 0.8201, 0.578], ["O", 0.8841, 0.6287, 0.8508], ["N", 0.0527, 0.2399, 0.6238], ["O", 0.5432, 0.5914, 0.7378], ["Al", 0.9196, 0.6834, 0.6552], ["Sr", 0.2613, 0.7701, 0.6783], ["Sr", 0.3874, 0.3224, 0.7228], ["Sr", 0.6065, 0.4619, 0.8691], ["Al", 0.1565, 0.1645, 0.7681], ["Sr", 0.0941, 0.4121, 0.7855], ["O", 0.8443, 0.6795, 0.965], ["Sr", 0.977, 0.2002, 0.721], ["Sr", 0.8491, 0.3969, 0.6797], ["O", 0.5365, 0.4042, 0.8187], ["O", 0.0869, 0.1386, 0.9132], ["Sr", 0.8645, 0.7817, 0.6014], ["O", 0.3662, 0.8448, 0.6362], ["O", 0.6936, 0.8191, 0.5748], ["O", 0.5194, 0.0091, 0.9688], ["Al", 0.6703, 0.0151, 0.9526], ["Sr", 0.5049, 0.6796, 0.9379], ["N", 0.7509, 0.6948, 0.6554], ["Sr", 0.3771, 0.1449, 0.807], ["Sr", 0.1579, 0.0489, 0.874], ["N", 0.9874, 0.998, 0.7583], ["Sr", 0.7449, 0.4394, 0.9417]]}, "definitions": "The barrier for holes is the channel's valence edge less the insulator's, and that for electrons is the insulator's conduction edge less the channel's. By our own rule, the glass's valence edge passes over one filled level for every 20 anions, which in oxides usually puts it 0.2 to 0.7 eV under the highest, and with nitrogen can put it further. Its conduction edge passes over up to as many empty levels that are spread over fewer than ten atoms.", "run_times": ["r²SCAN and HSE06 on the channel's crystal (8 atoms): 8 s on 16 vCPUs (Intel Xeon).", "melt, quench and vibrations of the glass with PET-MAD, 6 runs (110 atoms): 1,805 to 2,743 s each on 4 vCPUs (AMD EPYC).", "r²SCAN relaxation of the glass in the DFT code, 5 runs (110 atoms): 132 to 558 s each on 16 vCPUs (AMD EPYC, Intel Xeon).", "levels of the glass in the DFT code, once with HSE06 and twice with dielectric-dependent PBE0, 5 runs (110 atoms): 309 to 393 s each on 16 vCPUs (AMD EPYC).", "r²SCAN relaxation of the glass in the DFT code, with no result: 374 s on 16 vCPUs (Intel Xeon).", "melt and quench of the insulator on the channel with PET-MAD, 10 runs (279 atoms): 952 to 2,575 s each on 16 vCPUs (AMD EPYC).", "r²SCAN relaxation of the stack in the DFT code, 10 runs (375 atoms): 271 to 1,254 s each on 16 vCPUs (AMD EPYC, Intel Xeon)."]}